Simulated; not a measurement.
{"formula": "CaY3Pt2", "space_group": "Pmc2_1", "property": "Bader charges", "method": {"name": "r²SCAN, with Bader's analysis of the density", "program": "our DFT code", "known_error": "In our tests on over 100 crystals, our DFT code's and VASP's mean charges of an element differed by 0.01 e in the median, and by about 0.3 e at most, in perchlorates, where our DFT code's match a calculation with all the electrons."}, "notes": ["Sites are numbered by element in the order of the structure's list, and are given only where an element's atoms differ by 0.05 e or more.", "A Bader charge is not an oxidation state: in a salt it's usually smaller, and in an alloy it also counts how the atoms share the space.", "Our own script averages the atoms' charges, and gives any maximum of the density on a bond between two like atoms of a non-metal or metalloid to those atoms.", "Electrons between the atoms, as in an electride, count as an atom's unless the density has a maximum there.", "The values leave out spin–orbit coupling."], "values": {"mean_charges_e": {"Ca": 1.29, "Y": 1.48, "Pt": -2.87}, "charges_of_unlike_sites_e": {"Y1": 1.46, "Y2": 1.47, "Y3": 1.52, "Pt1": -2.93, "Pt2": -2.82}, "mean_basin_volumes_Å3": {"Ca": 15.3, "Y": 18.0, "Pt": 41.7}}, "structure": {"cell": {"a": 4.787, "b": 8.781, "c": 7.259}, "sites": [["Ca", "2a", 0, 0.083, 0], ["Y", "2a", 0, 0.3318, 0.3688], ["Y", "2b", 0.5, 0.1718, 0.6585], ["Y", "2b", 0.5, 0.4202, 0.0247], ["Pt", "2a", 0, 0.3523, 0.7603], ["Pt", "2b", 0.5, 0.1641, 0.2665]], "relaxed_in": "r²SCAN", "starting_structure": "a calculated one from the Alexandria database"}, "ground_state": {"method": "r²SCAN", "program": "our DFT code", "energy_above_hull_meV_per_atom": 19, "magnetic_order": "none"}, "run_times": {"this_property": ["Our DFT code, r²SCAN single point with Bader charges (12 atoms, 280 k-points): 66 s on 4 vCPUs (AMD EPYC)."]}}